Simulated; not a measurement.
{"formula": "La7MnCl12", "space_group": "R-3", "property": "magnetic ground state among collinear orders", "method": {"name": "r²SCAN+rVV10", "program": "dft", "known_error": "On insulators without a U in our tests, it told rightly whether a magnet has a net moment or is an antiferromagnet in 124 of 135, missed measured ordered moments by 0.4 μB on average, and gave an order to 9 of 22 that really have none. Its competing phases and elements may have used any of our builds. Put on one zero, their energies agreed within 0.13 meV per atom in nine of ten, but about one magnetic run in fifty ended in another state."}, "notes": ["The moments are spins alone, and a site's is that within a sphere whose radius is about 0.4 of its atom's shortest bond.", "A label such as La2 counts that element's sites, in the structure's order.", "Without a U, the gap in r²SCAN+rVV10 of a compound with moments on an open d shell can be several times too narrow."], "caution": "Some of these results are doubtful; see the notes after them.", "values": {"magnetic_order": "antiferromagnetic", "kind_of_order_is_decided_in_this_method": false, "net_moment_μB_per_formula_unit": 0.0, "site_moments_μB": {"La2": [0.13, -0.13], "Mn": [0.55, -0.55]}, "list_of_orders_from_another_structure_or_filling": [{"order": "parallel spins on Mn", "energy_meV_per_magnetic_atom": 0}, {"order": "spins opposed in 2/3 of the Mn–Mn pairs at 9.20 Å (2.9 μB on Mn)", "energy_meV_per_magnetic_atom": 354}, {"order": "spins opposed in 1/6 of the Mn–Mn pairs at 9.20 Å (2.9 μB on Mn)", "energy_meV_per_magnetic_atom": 365}, {"order": "the ground state's order (spins opposed in all of the Mn–Mn pairs at 9.20 Å)", "energy_meV_per_magnetic_atom": 368}]}, "structure": {"cell": {"a": 14.817, "c": 10.129}, "sites": [["La", "3a", 0, 0, 0], ["La", "18f", 0.036, 0.1663, 0.3446], ["Mn", "3b", 0, 0, 0.5], ["Cl", "18f", 0.0233, 0.5746, 0.1635], ["Cl", "18f", 0.0405, 0.1756, 0.8432]], "relaxed_in": "r²SCAN+rVV10", "starting_structure": "a calculated one from the Alexandria database"}, "ground_state": {"method": "r²SCAN+rVV10", "program": "dft", "energy_above_hull_meV_per_atom": 95}, "notes_on_the_results": {"notes": ["Its opposed spins lie so far apart that its lead over parallel ones probably comes from another filling of the orbitals, and not from their coupling, so the kind of order isn't decided.", "By their coarse meshes of k-points, the list's energies can be several meV off.", "The runs in the list of orders had another structure, spin state or filling of the orbitals than the ground state, so their energies don't measure the coupling of its spins.", "Spins are opposed in all of the Mn–Mn pairs at 9.20 Å and in all at 10.13 Å. The spins form alternating (001) layers, 3.4 Å apart.", "This is the lowest state found from nine collinear starts. The list's distances and energies, per Mn, are from rougher runs with fewer k-points, on the structure relaxed from parallel spins. With the two compared states relaxed and with the full k-points, this state lies 23 meV per Mn below the state whose large Mn spins are parallel. The list leaves out further states, from +368 up. In the list, the states at +354, +365 and +368 are metals."]}}